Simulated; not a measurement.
{"formula": "RhIrAl2", "space_group": "Fm-3m", "property": "Mössbauer parameters", "of": {"nucleus": "193Ir"}, "method": {"name": "r²SCAN", "program": "dft", "known_error": "In our tests its isomer shifts missed 7 measured ones by 0.12 mm/s on average, of a range of 2.5, but none was in an alloy."}, "notes": ["The parameters are for atoms at rest. They are calculated with harder PAW data than usual. Velocities are for the γ ray of 73 keV.", "The isomer shift is against Ir metal, from the density at the nucleus by a straight line that is fitted to the measured shifts of 7 sites. So few sites make the known error itself unsure, and five of them are complex ions, which we calculated in salts of our own choice.", "The values leave out spin–orbit coupling."], "values": {"sites": {"Ir": {"isomer_shift_mm_per_s": -0.36, "quadrupole_splitting_mm_per_s": 0}}}, "structure": {"cell": {"a": 5.973}, "sites": [["Rh", "4a", 0, 0, 0], ["Ir", "4b", 0.5, 0.5, 0.5], ["Al", "8c", 0.25, 0.25, 0.25]], "relaxed_in": "r²SCAN", "starting_structure": "a calculated one from the Materials Project"}, "ground_state": {"method": "r²SCAN", "program": "dft", "energy_above_hull_meV_per_atom": 0, "magnetic_order": "none"}, "notes_on_the_results": {"notes": ["By Löwdin's projections, Ir's d orbitals hold 8.23 electrons. These counts move charge from anions to cations, so they compare only between sites with like neighbours, and to about 0.03 electron."]}, "run_times": {"this_property": ["r²SCAN single point with electric field gradients, 2 runs (4 atoms, 800 eV cutoff): 28 s (19×19×19 k-mesh) and 43 s (27×27×27 k-mesh) on 4 vCPUs (AMD EPYC).", "r²SCAN single point (4 atoms, 16×16×16 k-mesh): 6 s on 4 vCPUs (AMD EPYC).", "Together these used 5.1 vCPU-minutes."]}}